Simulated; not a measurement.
{"formula": "Ba3SrBi2O9", "space_group": "P-3m1", "property": "lattice thermal conductivity", "of": {"temperature_K": 300}, "method": {"name": "harmonic phonons by finite displacements in r²SCAN", "program": "Our DFT code for the forces and phonopy 4.13 for the interpolation, with our own scripts for the force constants and sums", "known_error": "In our tests of r²SCAN, 11 of 136 crystals with a measured structure had an imaginary mode, and in 7 crystals whose lowest mode was at 20i to 73i cm⁻¹, VASP's lay within 9 cm⁻¹ of it."}, "notes": ["The vibrations are calculated without spin–orbit coupling, which can shift them with such heavy atoms."], "caution": "Some of these results are doubtful; see the notes after them.", "values": {"conductivity_W_per_m_K": null}, "structure": {"cell": {"a": 6.138, "c": 7.64}, "sites": [["Ba", "1a", 0, 0, 0], ["Ba", "2d", "1/3", "2/3", 0.3271], ["Sr", "1b", 0, 0, 0.5], ["Bi", "2d", "1/3", "2/3", 0.8348], ["O", "3e", 0.5, 0, 0], ["O", "6i", 0.1734, 0.8266, 0.6898]], "relaxed_in": "r²SCAN", "starting_structure": "a calculated one from the Alexandria database"}, "ground_state": {"method": "r²SCAN", "program": "our DFT code", "energy_above_hull_meV_per_atom": 13, "magnetic_order": "none"}, "notes_on_the_results": {"notes": ["No conductivity was calculated, since the Boltzmann equation needs every phonon to be real.", "There are imaginary modes at 4 of the 4 wavevectors that were calculated. The lowest calculated mode is 134i cm⁻¹ at A. It has 100% of its kinetic energy on O, and moves the atoms mostly perpendicular to c. O moves furthest. So the crystal would distort at 0 K, unless zero-point motion prevents it. Heat can make such a structure stable, which harmonic phonons can't show.", "The remaining notes are on the crystal's structure and ground state.", "The crystal lies 13 meV per atom above another structure of this formula, one from our own calculations in space group C2.", "At its size, the gap in r²SCAN is typically 20 to 40% too narrow, by our tests, and can be under half the real one."]}, "run_times": {"this_property": ["Our DFT code, r²SCAN single point (15 atoms, 288 k-points): 29 s on 4 vCPUs (AMD EPYC).", "Our DFT code, r²SCAN single point, 52 runs: from 19 s (15 atoms, 288 k-points) to 74 s (30 atoms, 144 k-points) on 16 vCPUs, summing to 39 min.", "Our DFT code, r²SCAN DFPT permittivity and Born charges with their ground state (15 atoms, 100 k-points, further k-points of its own for the field's response): 48 s on 16 vCPUs (AMD EPYC).", "phonopy, phonon spectrum and thermal properties from given force constants (15 atoms): 5 s on 4 vCPUs (AMD EPYC).", "phonopy, phonon density of states from given force constants (15 atoms): 2 s on 4 vCPUs (AMD EPYC).", "Together these used 11 vCPU-hours."]}}